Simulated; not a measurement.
{"formula": "Ba3(PO4)2", "space_group": "R-3m", "property": "surface energy and band edges", "of": {"face": "(0 0 0 1)", "termination": "Ba, with 3 O at 0.53 Å beneath it as cut"}, "method": {"name": "r²SCAN on a slab, with HSE06 for the band edges that are marked so", "program": "dft", "known_error": "In our tests on ten faces, ionisation energies were on average 0.4 eV off in HSE06 and 0.8 in r²SCAN, and up to 1.1 and 1.7 too low (MgO), and seven faces' affinities 0.3 and 0.4 eV off on average, and up to 0.9 and 1.2; the surface energy is untested."}, "notes": ["The cut breaks 22.0 Ba–O (2.92 Å) bonds per nm², for the two new faces together.", "The slab is bare and stoichiometric. A learned potential (PET-OMat) chose its cut and starting positions, from which r²SCAN relaxed it, with its middle held. A reconstruction may have been missed.", "The remaining notes are on the crystal's structure and ground state.", "The gap in r²SCAN is typically 20 to 30% too narrow, by our tests."], "values": {"surface_energy_J_per_m2": 0.43, "ionisation_energy_eV": 4.48, "electron_affinity_eV": -1.46, "ionisation_energy_hse06_eV": 5.25, "electron_affinity_hse06_eV": -1.75, "tensile_surface_stress_averaged_over_directions_N_per_m": 0.2, "outer_atoms_move_out_from_slab_middle_A": {"Ba": -0.14}}, "structure": {"cell": {"a": 5.613, "c": 21.063}, "sites": [["Ba", "3a", 0, 0, 0], ["Ba", "6c", 0, 0, 0.2088], ["P", "6c", 0, 0, 0.4075], ["O", "6c", 0, 0, 0.3345], ["O", "18h", 0.1501, 0.8499, 0.5674]], "relaxed_in": "r²SCAN", "starting_structure": "a measured one from the Crystallography Open Database", "slab": {"atoms": 39, "thickness_A": 21.1, "surface_cell": {"a": 5.61, "b": 5.61, "gamma": 120.0}}}, "ground_state": {"method": "r²SCAN", "program": "dft", "energy_above_hull_meV_per_atom": 0, "magnetic_order": "none"}, "notes_on_the_results": {"notes": ["The slab's lowest empty level lies 1.6 eV below the crystal's conduction band. It isn't counted as a state of the face, since it is bound by under 0.7 eV, if at all, and so probably spreads into the vacuum."]}, "run_times": {"this_property": ["The learned potential PET-OMat, first guess at the structure, which DFT may not use (13 atoms): 10 s on 4 vCPUs (AMD EPYC).", "The learned potential PET-OMat, screening and relaxations of candidate slabs, 3 runs (at most 128 atoms): from 1.9 min (1 face) to 8.9 min (12 faces) on 16 vCPUs, summing to 13 min.", "r²SCAN relaxation in a fixed cell (26 atoms, 9 k-points, cell with vacuum, 5 steps): 19 s on 4 vCPUs (AMD EPYC).", "r²SCAN relaxation in a fixed cell, 5 runs (9 k-points, cell with vacuum): from 10 s (39 atoms, 2 steps) to 36 s (78 atoms, 6 steps) on 16 vCPUs (AMD EPYC), summing to 2.0 min.", "r²SCAN single point, 7 runs: from 8 s (13 atoms, 4×4×4 k-mesh) to 29 s (39 atoms, 6 k-points, cell with vacuum) on 4 vCPUs (AMD EPYC), summing to 1.8 min.", "r²SCAN single point, 5 runs (cell with vacuum): from 15 s (39 atoms, 12 k-points) to 35 s (78 atoms, 8 k-points) on 16 vCPUs (AMD EPYC), summing to 2.0 min.", "r²SCAN single point with band energies, 3 runs (cell with vacuum): from 17 s (39 atoms, 16 k-points, bands at 12 k-points) to 62 s (78 atoms, 8 k-points, bands at 18 k-points) on 16 vCPUs (AMD EPYC), summing to 2.2 min.", "r²SCAN single point with band energies, 2 runs (13 atoms, bands at 1 k-point): 6 s (36 k-points) and 7 s (49 k-points) on 4 vCPUs (AMD EPYC).", "HSE06 single point with band energies (13 atoms, 36 k-points, bands at 4 k-points): 15 s on 16 vCPUs (AMD EPYC).", "HSE06 single point, 3 runs (cell with vacuum): from 97 s (26 atoms, 9 k-points) to 41 min (52 atoms, 9 k-points) on 16 vCPUs (AMD EPYC), summing to 48 min.", "Together these used 18 vCPU-hours.", "These runs were for 3 cuts of its faces together."]}}